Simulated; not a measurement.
{"material": "amorphous SiO₂/largely crystalline HfO₂ with an oxide layer of 50% In and 50% Mo", "family": "dipole layers between amorphous silica and largely crystalline hafnia", "design": {"dopant": "Mo", "codopant": "In", "share": 50}, "added_cations_1e14_per_cm2": {"In": 3.63, "Mo": 3.63}, "method": "Learned potentials made this structure. NEP89 quenched the two films, and PET-MAD relaxed them, and then, with every mass set to 25 u, melted the middle of the stack at 5000 K, held it at 3200 K for 4.5 ps, cooled it to 1400 K in 9 ps and then to 100 K, and relaxed it. r²SCAN at 500 eV (PAW, Γ point, dipole correction) then relaxed it for up to 12 steps, towards 0.12 eV/Å. Atoms tagged 0 stayed where the potentials put them, and those tagged 2 moved as one body. The undoped stacks' and crystalline oxides' values were calculated beforehand in the DFT code, with the same PAW files. A threshold shift is the vacuum step of a blank, which is the same stack with a layer of HfO₂, less this stack's.", "check_against_measurements": "This method missed its check: for six elements, differences between mean shifts were 0.32 V off, where 0.25 was allowed and predicting no change gives 0.44. That supports a large change's direction, and not its size. The other quantities are unchecked. No measured shift was compared for In. No measured shift was compared for Mo.", "limits": "There is no silicon channel, gate metal or fixed charge, and the layer was put at the interface by hand. The potentials have no explicit long-range electrostatics. PET-MAD's energies favour large dipoles more than r²SCAN's do, so it probably exaggerates differences between layers. The slab's free faces can set its gap. The melt's height is fixed by an assumed volume for each oxide, which the added thickness mostly repeats.", "note": "This is one small glass. Its step scatters from glass to glass by 0.6 to 1.2 V, depending on the layer, so only the mean of many is a prediction. A state's shares are as the DFT code divides it among the atoms, and another division would give other shares.", "zero_of_the_shifts": "The blank only adds HfO₂ to HfO₂, which should shift nothing, yet its vacuum step lies 0.26 ± 0.05 V from that of the stack with no layer, for an unknown cause. So the zero of these shifts is unsure by about that much, and those from the blank were mostly more negative than the measured ones. This layer's mean shift is negative from the blank and positive from the stack with no layer, so the calculation doesn't show which way it moves a threshold.", "threshold_shift_of_all_cells_V": {"mean": -0.236, "standard_error": 0.079, "cells": 126, "mean_from_the_stack_with_no_layer": 0.022}, "r2SCAN": {"vacuum_step_hafnia_less_silica_eV": -0.923, "slab_gap_eV": 2.604, "highest_filled_state_shares": {"O": 0.95, "Si": 0.0, "Hf": 0.02, "Mo": 0.01, "In": 0.02}, "lowest_empty_state_shares": {"O": 0.39, "Si": 0.0, "Hf": 0.03, "Mo": 0.48, "In": 0.1}, "threshold_shift_V": 0.127, "largest_force_left_eV_per_angstrom": 0.119, "dopants": {"In": {"effective_coordination_number": 4.86, "oxygen_bond_angstrom": 2.122, "share_of_its_oxygens_on_Si": 0.07, "share_of_its_oxygens_on_Hf": 0.47}, "Mo": {"effective_coordination_number": 4.01, "oxygen_bond_angstrom": 1.792, "share_of_its_oxygens_on_Si": 0.06, "share_of_its_oxygens_on_Hf": 0.41}}, "Si_O_Si_bridges": 47, "oxygens_on_one_Si": 2, "O_O_bonds": 0}, "structure_from_the_learned_potentials": {"cell_angstrom": [10.5, 10.5, 30.0], "elements": "O Si O O Si O O O Si O O O Si Si O O Si O O Si Si Si O O O O O O O Si Si O O Si O Si Si O Si O O O O O O O Si O O Si O Si O Si O Si O O O Si O O O Si O O Si Si O O O O O O Hf O O Hf O Hf O Hf O O Hf O O O O O O Hf O O Hf Hf O O Hf O Hf O O O O O O Hf Hf Hf O Hf O Hf Hf O Hf O O O O Hf O O O Hf Hf O O Hf O O O Hf O O Hf O O O Hf O O O O O O Mo O Mo O O O In In O O O O Mo O O O Mo In O O In O O", "tags": "11101001111001111000000001101101110011010000100011111010011010010000101122212222121121212211212111112211211111222112112211221221122212111222122111111111111111111111111111", "positions_angstrom": [[0.302, 8.519, 12.424], [9.653, 9.578, 12.037], [5.978, 6.179, 9.185], [5.727, 4.44, 7.39], [4.963, 8.871, 11.295], [9.86, 3.636, 5.99], [4.069, 10.345, 7.728], [7.754, 7.682, 10.6], [0.708, 1.627, 11.936], [6.834, 3.86, 9.758], [5.792, 8.024, 12.387], [3.89, 1.062, 5.386], [5.192, 7.603, 6.174], [6.074, 1.1, 10.828], [0.88, 4.703, 10.047], [3.221, 5.766, 9.212], [1.613, 6.009, 9.365], [2.062, 2.992, 5.738], [9.553, 6.292, 6.148], [6.739, 4.906, 8.547], [4.602, 10.347, 6.183], [10.162, 10.208, 6.616], [0.714, 2.523, 7.926], [4.682, 3.587, 5.302], [3.867, 2.398, 7.644], [8.284, 9.061, 12.759], [2.227, 1.264, 12.405], [0.279, 1.008, 5.818], [8.912, 2.31, 9.147], [8.489, 8.634, 9.472], [3.622, 2.554, 6.025], [1.44, 7.184, 10.493], [4.862, 1.541, 11.84], [7.398, 7.807, 12.202], [6.201, 0.14, 6.351], [4.479, 6.776, 9.018], [1.09, 7.145, 12.104], [0.605, 1.484, 10.336], [4.22, 1.172, 8.67], [3.213, 0.948, 9.927], [7.399, 4.626, 5.414], [4.439, 8.884, 5.476], [8.222, 4.952, 7.861], [5.248, 6.187, 5.379], [5.679, 1.462, 9.291], [1.017, 6.368, 7.855], [5.783, 4.693, 5.797], [9.318, 7.638, 8.483], [0.121, 5.828, 12.296], [0.029, 4.466, 11.437], [3.698, 9.686, 11.898], [3.468, 0.751, 11.527], [10.135, 0.556, 12.527], [8.778, 4.847, 6.314], [6.085, 9.979, 10.844], [7.301, 9.563, 6.853], [8.658, 9.953, 6.075], [0.543, 3.189, 12.318], [2.328, 7.031, 13.103], [10.303, 7.266, 7.239], [7.46, 1.805, 11.225], [10.142, 0.188, 8.17], [4.367, 7.405, 7.544], [8.077, 3.024, 10.328], [7.586, 9.566, 8.456], [0.325, 8.695, 6.585], [10.347, 1.604, 8.937], [0.586, 2.57, 6.31], [8.995, 4.08, 11.12], [6.732, 8.081, 6.451], [9.392, 9.603, 10.429], [4.402, 7.969, 10.102], [8.698, 9.478, 22.684], [5.198, 6.755, 22.883], [1.699, 8.229, 24.269], [2.436, 5.39, 18.802], [3.44, 1.834, 24.693], [10.445, 0.393, 23.163], [5.191, 4.226, 22.686], [10.445, 5.642, 23.17], [0.036, 5.495, 21.056], [5.2, 8.228, 24.273], [3.468, 4.979, 21.069], [5.786, 7.451, 17.475], [6.946, 0.391, 23.17], [10.494, 9.493, 16.478], [6.944, 1.831, 24.698], [6.526, 2.47, 17.443], [10.448, 9.524, 24.636], [1.696, 6.755, 22.881], [3.328, 2.829, 17.619], [8.717, 4.507, 20.531], [1.695, 1.505, 22.877], [4.78, 5.757, 13.799], [8.692, 2.978, 24.274], [1.474, 9.267, 20.573], [5.212, 10.496, 18.897], [4.852, 2.41, 15.217], [6.838, 1.376, 19.12], [4.775, 7.58, 19.848], [1.692, 2.977, 24.27], [6.951, 9.525, 24.646], [8.765, 0.675, 19.416], [5.306, 5.207, 18.782], [3.448, 7.085, 24.693], [8.526, 1.033, 14.965], [10.154, 3.072, 20.617], [5.301, 4.137, 20.554], [1.873, 9.237, 17.285], [3.816, 6.818, 18.224], [10.444, 1.83, 24.694], [3.446, 5.642, 23.168], [8.697, 6.755, 22.882], [3.427, 1.26, 18.966], [1.59, 4.316, 20.461], [8.695, 1.508, 22.881], [8.636, 9.37, 20.468], [4.891, 2.328, 19.862], [3.45, 9.527, 24.644], [10.449, 7.082, 24.697], [6.845, 0.211, 21.003], [0.08, 1.602, 19.444], [5.203, 9.476, 22.688], [5.196, 1.504, 22.884], [6.845, 5.474, 21.065], [8.699, 8.229, 24.271], [6.945, 5.64, 23.171], [0.958, 5.996, 16.486], [0.095, 0.248, 21.062], [3.445, 0.391, 23.167], [6.936, 4.273, 24.647], [1.702, 9.476, 22.683], [1.479, 0.063, 18.925], [5.192, 2.979, 24.272], [2.058, 2.35, 20.029], [7.268, 3.1, 20.14], [5.286, 9.366, 20.608], [8.686, 4.228, 22.689], [6.95, 7.081, 24.698], [1.692, 4.226, 22.687], [6.838, 6.83, 19.311], [10.438, 4.273, 24.643], [3.441, 4.276, 24.644], [2.357, 8.192, 18.943], [5.759, 9.706, 15.701], [6.642, 3.748, 13.162], [7.558, 0.124, 17.256], [1.678, 4.579, 17.132], [3.422, 10.33, 20.902], [6.918, 8.867, 16.835], [3.065, 0.261, 16.985], [10.298, 8.299, 20.329], [7.797, 8.558, 18.636], [5.157, 3.915, 16.951], [2.928, 1.874, 15.66], [1.749, 3.6, 15.615], [0.606, 3.777, 18.327], [8.388, 5.676, 18.997], [3.628, 5.358, 16.535], [9.989, 0.662, 15.908], [0.951, 1.076, 15.014], [7.633, 6.445, 13.076], [10.092, 1.669, 17.33], [6.463, 5.231, 13.944], [3.137, 6.556, 14.847], [3.093, 7.887, 16.464], [7.047, 8.141, 20.905], [6.478, 1.222, 15.717], [6.659, 4.933, 15.675], [8.014, 8.135, 15.79]]}, "structure_after_r2SCAN": {"cell_angstrom": [10.5, 10.5, 30.0], "elements": "O Si O O Si O O O Si O O O Si Si O O Si O O Si Si Si O O O O O O O Si Si O O Si O Si Si O Si O O O O O O O Si O O Si O Si O Si O Si O O O Si O O O Si O O Si Si O O O O O O Hf O O Hf O Hf O Hf O O Hf O O O O O O Hf O O Hf Hf O O Hf O Hf O O O O O O Hf Hf Hf O Hf O Hf Hf O Hf O O O O Hf O O O Hf Hf O O Hf O O O Hf O O Hf O O O Hf O O O O O O Mo O Mo O O O In In O O O O Mo O O O Mo In O O In O O", "tags": "11101001111001111000000001101101110011010000100011111010011010010000101122212222121121212211212111112211211111222112112211221221122212111222122111111111111111111111111111", "positions_angstrom": [[0.324, 8.524, 12.399], [9.677, 9.584, 12.015], [5.98, 6.179, 9.181], [5.727, 4.44, 7.39], [4.971, 8.875, 11.291], [9.86, 3.636, 5.99], [4.069, 10.345, 7.728], [7.755, 7.702, 10.58], [0.73, 1.642, 11.934], [6.839, 3.862, 9.759], [5.814, 8.045, 12.385], [3.89, 1.062, 5.386], [5.192, 7.603, 6.174], [6.09, 1.099, 10.805], [0.902, 4.701, 10.03], [3.227, 5.763, 9.212], [1.618, 6.008, 9.345], [2.062, 2.992, 5.738], [9.553, 6.292, 6.148], [6.739, 4.906, 8.547], [4.602, 10.347, 6.183], [10.162, 10.208, 6.616], [0.714, 2.523, 7.926], [4.682, 3.587, 5.302], [3.867, 2.398, 7.644], [8.3, 9.093, 12.73], [2.254, 1.286, 12.383], [0.279, 1.008, 5.818], [8.911, 2.31, 9.129], [8.501, 8.645, 9.462], [3.622, 2.554, 6.025], [1.396, 7.219, 10.41], [4.883, 1.552, 11.815], [7.418, 7.838, 12.179], [6.201, 0.14, 6.351], [4.479, 6.776, 9.018], [1.105, 7.163, 12.024], [0.606, 1.49, 10.334], [4.22, 1.172, 8.67], [3.218, 0.949, 9.922], [7.399, 4.626, 5.414], [4.439, 8.884, 5.476], [8.222, 4.952, 7.861], [5.248, 6.187, 5.379], [5.686, 1.459, 9.27], [1.017, 6.368, 7.855], [5.783, 4.693, 5.797], [9.318, 7.638, 8.483], [0.146, 5.848, 12.256], [0.052, 4.475, 11.417], [3.717, 9.7, 11.902], [3.491, 0.76, 11.515], [10.171, 0.551, 12.518], [8.778, 4.847, 6.314], [6.086, 9.98, 10.823], [7.301, 9.563, 6.853], [8.658, 9.953, 6.075], [0.568, 3.205, 12.301], [2.422, 7.048, 12.909], [10.303, 7.266, 7.239], [7.483, 1.79, 11.197], [10.142, 0.188, 8.17], [4.367, 7.405, 7.544], [8.089, 3.026, 10.319], [7.586, 9.566, 8.456], [0.325, 8.695, 6.585], [10.347, 1.604, 8.937], [0.586, 2.57, 6.31], [9.022, 4.081, 11.091], [6.732, 8.081, 6.451], [9.413, 9.608, 10.411], [4.406, 7.966, 10.106], [8.754, 9.604, 22.431], [5.255, 6.881, 22.63], [1.756, 8.355, 24.016], [2.494, 5.544, 18.574], [3.497, 1.959, 24.44], [10.502, 0.518, 22.91], [5.248, 4.351, 22.433], [10.502, 5.767, 22.916], [0.094, 5.626, 20.798], [5.257, 8.354, 24.02], [3.526, 5.113, 20.819], [5.847, 7.608, 17.222], [7.003, 0.517, 22.917], [10.6, 9.725, 16.114], [7.001, 1.956, 24.445], [6.576, 2.594, 17.213], [10.505, 9.65, 24.383], [1.753, 6.88, 22.628], [3.359, 2.981, 17.387], [8.77, 4.647, 20.276], [1.752, 1.631, 22.624], [4.846, 5.683, 13.657], [8.749, 3.103, 24.021], [1.535, 9.406, 20.312], [5.27, 10.632, 18.642], [4.906, 2.585, 15.007], [6.903, 1.509, 18.873], [4.836, 7.73, 19.613], [1.749, 3.103, 24.017], [7.008, 9.65, 24.393], [8.822, 0.81, 19.185], [5.364, 5.356, 18.558], [3.505, 7.211, 24.44], [8.57, 1.297, 14.707], [10.205, 3.216, 20.337], [5.361, 4.275, 20.313], [1.932, 9.392, 16.99], [3.869, 6.993, 18.002], [10.502, 1.956, 24.441], [3.503, 5.768, 22.915], [8.754, 6.881, 22.629], [3.484, 1.395, 18.722], [1.645, 4.452, 20.216], [8.752, 1.634, 22.627], [8.705, 9.51, 20.22], [4.94, 2.471, 19.606], [3.507, 9.653, 24.391], [10.506, 7.208, 24.444], [6.9, 0.346, 20.754], [0.142, 1.731, 19.197], [5.26, 9.601, 22.435], [5.253, 1.63, 22.631], [6.903, 5.623, 20.812], [8.756, 8.354, 24.017], [7.002, 5.766, 22.918], [1.052, 6.217, 16.282], [0.166, 0.383, 20.809], [3.502, 0.517, 22.914], [6.993, 4.399, 24.394], [1.759, 9.602, 22.43], [1.53, 0.195, 18.646], [5.249, 3.105, 24.019], [2.102, 2.485, 19.771], [7.319, 3.246, 19.881], [5.34, 9.513, 20.362], [8.744, 4.353, 22.436], [7.007, 7.207, 24.445], [1.75, 4.352, 22.434], [6.902, 6.973, 19.065], [10.495, 4.399, 24.39], [3.498, 4.402, 24.391], [2.42, 8.355, 18.671], [5.936, 9.837, 15.37], [6.818, 3.717, 13.113], [7.631, 0.265, 16.984], [1.746, 4.772, 16.903], [3.475, 10.481, 20.646], [7.007, 8.986, 16.577], [3.114, 0.416, 16.7], [10.364, 8.44, 20.085], [7.883, 8.709, 18.376], [5.205, 4.042, 16.768], [2.968, 2.08, 15.416], [1.897, 3.89, 15.328], [0.65, 3.944, 18.041], [8.443, 5.822, 18.745], [3.721, 5.522, 16.368], [10.018, 0.9, 15.655], [0.964, 1.434, 14.796], [7.698, 6.466, 13.003], [10.091, 1.833, 17.124], [6.547, 5.224, 13.833], [3.22, 6.618, 14.663], [3.174, 8.043, 16.206], [7.11, 8.288, 20.647], [6.534, 1.379, 15.464], [6.769, 5.045, 15.567], [8.123, 8.198, 15.596]]}, "run_times": ["melt and quench of 2 cells with the learned potential PET-MAD, 64 runs (170 atoms): 1,964 to 9,350 s each on 4 vCPUs (AMD EPYC, Intel Xeon).", "r²SCAN relaxation, 128 runs (170 atoms): 116 to 1,309 s each on 16 vCPUs (AMD EPYC, Intel Xeon).", "HSE06 single point, 4 runs (170 atoms): 805 to 995 s each on 16 vCPUs (Intel Xeon)."]}